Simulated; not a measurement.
{"formula": "YScCSe", "space_group": "P-3m1", "property": "optical response and colour of a metal", "method": {"name": "r²SCAN", "program": "dft", "known_error": "In our tests on 21 metals, its reflectance near 633 nm missed the measured one by 4 percentage points in the median, but by 19 to 28 in copper, TiN and AuAl₂, and in an earlier test by 38 in VN."}, "notes": ["The spectrum is that of independent particles, without local fields or spin–orbit coupling. The free electrons' damping isn't calculated, but taken as 0.1 eV. The transitions between bands are smeared by 0.1 eV, and their lifetimes, which would smooth peaks and dips, are left out.", "A reflectance is a flat surface's at normal incidence, and the colour is that of its mirror reflection in daylight. They and ε are means over polarisations. The film is free-standing and has that mean ε, and the sunlight is AM1.5G. The sphere is far smaller than the wavelength, and a value for a range is a mean over photon energy. The dip is the lowest clear local minimum from 390 to 750 nm, and its place is only rough."], "caution": "Some of these results are doubtful; see the notes after them.", "structure": {"cell": {"a": 3.641, "c": 12.774}, "sites": [["Y", "2d", "1/3", "2/3", 0.1057], ["Sc", "2d", "1/3", "2/3", 0.407], ["C", "1a", 0, 0, 0], ["C", "1b", 0, 0, 0.5], ["Se", "2d", "1/3", "2/3", 0.7356]], "relaxed_in": "r²SCAN", "starting_structure": "a calculated one from the Open Quantum Materials Database"}, "values": {"unscreened_plasma_energy_of_free_electrons_eV": null, "polarisation_of_plasmon_and_onset": "none, as they are those of the mean ε", "lowest_plasmon_eV": null, "interband_onset_eV": 0.61, "reflectance_percent": {"450 nm": 34, "550 nm": 39, "633 nm": 38, "650 nm": 39}, "permittivity_at_633_nm": {"ε1": 12, "ε2": 9.0}, "dip_in_reflectance": {"wavelength_nm": 400, "reflectance_percent": 27}, "interband_ε2": {"0.5 eV": 0.05, "0.75 eV": 4.6, "1 eV": 5.7, "1.25 eV": 4.4, "1.5 eV": 4.9, "2 eV": 8.9, "3 eV": 6.1, "5 eV": 8.5}, "colour_CIELAB": {"L*": 68, "a*": -3, "b*": 5, "C*": 6}, "sunlight_absorbed_by_an_opaque_piece_percent": 64, "daylight_through_a_10_nm_film_percent": 36, "width_of_hyperbolic_range_eV": 0.0, "absorption_of_a_small_sphere_in_water_um2_per_um3": {"400 to 700 nm": 12, "700 to 1350 nm": 2.4}, "mean_interband_ε2_from_800_to_2500_nm": 4.2}, "ground_state": {"method": "r²SCAN", "program": "dft", "energy_above_hull_meV_per_atom": 41, "magnetic_order": "none"}, "notes_on_the_results": {"notes": ["In this method it is a semimetal, whose few free carriers depend on how the Fermi level is smeared. Their plasma energy comes out about 0.3 eV (0.4 across c and 0.3 along c), which is too rough to count as a value, and the plasmon gets none either.", "Up to 8 eV, the mean ε₂ of the transitions between bands has local peaks of 6.3 at 0.9 eV, 13 at 2.5 eV and 9.2 at 5.4 eV. It first reaches 1 at 0.61 eV.", "Between 0.5 and 5 eV, a small sphere of it in water absorbs with its most prominent peak at 2.85 eV, where its cross-section for each volume is 20 μm² per μm³ and ε is 3.5 + 9.2i for the polarisation that absorbs most. By 5 eV that cross-section has risen further, to 33. The sphere's plasmon needs ε₁ near −3.5 and a small ε₂.", "From 6.56 eV to 7.02 eV, ε₁ is negative for one polarisation and positive for another, and that is the widest of several such stretches. But to count as hyperbolic it has to be larger in size than ε₂ in both, and no such range is 0.05 eV wide. Within that stretch it comes nearest at 6.64 eV, where ε is −0.43 + 7.4i across c and 0.47 + 7.1i along c.", "The remaining notes are on the crystal's structure and ground state.", "The ground state's bands, in r²SCAN, touch or overlap only slightly, and that functional can close a real gap."]}, "run_times": {"this_property": ["r²SCAN single point with independent-particle optics (8 atoms, 576 k-points, 106 bands, k·p interpolation between the k-points): 77 s on 4 vCPUs (Intel Xeon)."]}}